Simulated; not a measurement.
{"formula": "AgBiSn2S4", "space_group": "P2/m", "property": "Bader charges", "method": {"name": "r²SCAN, with Bader's analysis of the density", "program": "our DFT code", "known_error": "In our tests on over 100 crystals, our DFT code's and VASP's mean charges of an element differed by 0.01 e in the median, and by about 0.3 e at most, in perchlorates, where our DFT code's match a calculation with all the electrons."}, "notes": ["Sites are numbered by element in the order of the structure's list, and are given only where an element's atoms differ by 0.05 e or more.", "A Bader charge is not an oxidation state: in a salt it's usually smaller, and in an alloy it also counts how the atoms share the space.", "Our own script averages the atoms' charges, and gives any maximum of the density on a bond between two like atoms of a non-metal or metalloid to those atoms.", "Electrons between the atoms, as in an electride, count as an atom's unless the density has a maximum there.", "The values leave out spin–orbit coupling.", "The remaining notes are on the crystal's structure and ground state.", "r²SCAN puts Cu's and Ag's filled d levels too high, so such a compound's gap is typically 0.6 to 1.1 eV too narrow, and can close."], "values": {"mean_charges_e": {"Ag": 0.47, "Bi": 1.27, "Sn": 1.09, "S": -0.98}, "charges_of_unlike_sites_e": {"Sn1": 1.12, "Sn2": 1.05}, "mean_basin_volumes_Å3": {"Ag": 19.4, "Bi": 22.5, "Sn": 21.6, "S": 25.4}}, "structure": {"cell": {"a": 6.94, "b": 4.085, "c": 6.969, "beta": 109.07}, "sites": [["Ag", "1a", 0, 0, 0], ["Bi", "1f", 0, 0.5, 0.5], ["Sn", "1e", 0.5, 0.5, 0], ["Sn", "1g", 0.5, 0, 0.5], ["S", "2m", 0.2417, 0, 0.7548], ["S", "2n", 0.2444, 0.5, 0.2461]], "relaxed_in": "r²SCAN", "starting_structure": "a calculated one from the Alexandria database"}, "ground_state": {"method": "r²SCAN", "program": "our DFT code", "energy_above_hull_meV_per_atom": 86, "magnetic_order": "none"}, "notes_on_the_results": {"notes": ["The remaining notes are on the crystal's structure and ground state.", "Spin–orbit coupling takes the ground state's density of states at the Fermi level from 0.06 to 0.09 per eV per atom."]}, "run_times": {"this_property": ["Our DFT code, r²SCAN single point with Bader charges (8 atoms, 432 k-points): 13 s on 16 vCPUs (AMD EPYC)."]}}